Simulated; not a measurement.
{"formula": "Pb5Zr2Ti3O15", "space_group": "Pmm2", "property": "lattice thermal conductivity", "of": {"temperature_K": 300}, "method": {"name": "harmonic phonons by finite displacements in r²SCAN", "program": "Our DFT code for the forces and phonopy 4.13 for the interpolation, with our own scripts for the force constants and sums", "known_error": "In our tests of r²SCAN, 11 of 136 crystals with a measured structure had an imaginary mode, and in 7 crystals whose lowest mode was at 20i to 73i cm⁻¹, VASP's lay within 9 cm⁻¹ of it."}, "notes": ["Wavevectors q are in the reciprocal axes of the conventional cell.", "The vibrations are calculated without spin–orbit coupling, which can shift them with such heavy atoms.", "The remaining notes are on the crystal's structure and ground state.", "The gap in r²SCAN is typically 20 to 30% too narrow, by our tests."], "structure": {"cell": {"a": 3.986, "b": 19.749, "c": 4.356}, "sites": [["Pb", "1a", 0, 0, 0], ["Pb", "2g", 0, 0.2096, -0.0001], ["Pb", "2g", 0, 0.4034, -0.0016], ["Zr", "2h", 0.5, 0.1049, 0.4406], ["Ti", "1d", 0.5, 0.5, 0.447], ["Ti", "2h", 0.5, 0.3066, 0.4475], ["O", "1b", 0, 0.5, 0.3573], ["O", "1c", 0.5, 0, 0.3588], ["O", "1d", 0.5, 0.5, 0.8467], ["O", "2g", 0, 0.1051, 0.3404], ["O", "2g", 0, 0.3064, 0.3561], ["O", "2h", 0.5, 0.1039, 0.89], ["O", "2h", 0.5, 0.2108, 0.3495], ["O", "2h", 0.5, 0.3062, 0.8479], ["O", "2h", 0.5, 0.4034, 0.3455]], "relaxed_in": "r²SCAN", "starting_structure": "a calculated one from the Materials Project"}, "values": {"conductivity_W_per_m_K": null}, "ground_state": {"method": "r²SCAN", "program": "our DFT code", "energy_above_hull_meV_per_atom": 27, "magnetic_order": "none"}, "notes_on_the_results": {"notes": ["No conductivity was calculated, since the Boltzmann equation needs every phonon to be real.", "There are imaginary modes at 2 of the 8 wavevectors that were calculated. The lowest calculated mode is 42i cm⁻¹ at q = (1/2, 1/2, 1/2). It has 83% of its kinetic energy on O and 13% on Pb. O moves furthest. So the crystal would distort at 0 K, unless zero-point motion prevents it. Heat can make such a structure stable, which harmonic phonons can't show."]}, "run_times": {"this_property": ["Our DFT code, r²SCAN single point (25 atoms, 96 k-points): 84 s on 4 vCPUs (AMD EPYC).", "Our DFT code, r²SCAN single point, 214 runs: from 18 s (25 atoms, 96 k-points) to 83 s (50 atoms, 48 k-points) on 16 vCPUs (AMD EPYC), summing to 3.1 h.", "Our DFT code, r²SCAN DFPT permittivity and Born charges with their ground state (25 atoms, 40 k-points, further k-points of its own for the field's response): 25 s on 16 vCPUs (AMD EPYC).", "phonopy, phonon spectrum and thermal properties from given force constants (25 atoms): 14 s on 4 vCPUs (Intel Xeon).", "phonopy, phonon density of states from given force constants (25 atoms): 2 s on 4 vCPUs (Intel Xeon).", "Together these used 49 vCPU-hours."]}}